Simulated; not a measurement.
{"formula": "HfZr6Al", "space_group": "P4/mmm", "property": "Bader charges", "method": {"name": "r²SCAN, with Bader's analysis of the density", "program": "our DFT code", "known_error": "In our tests on over 100 crystals, our DFT code's and VASP's mean charges of an element differed by 0.01 e in the median, and by about 0.3 e at most, in perchlorates, where our DFT code's match a calculation with all the electrons."}, "notes": ["Sites are numbered by element in the order of the structure's list, and are given only where an element's atoms differ by 0.05 e or more.", "A Bader charge is not an oxidation state: in a salt it's usually smaller, and in an alloy it also counts how the atoms share the space.", "Our own script averages the atoms' charges, and gives any maximum of the density on a bond between two like atoms of a non-metal or metalloid to those atoms.", "Electrons between the atoms, as in an electride, count as an atom's unless the density has a maximum there.", "The values leave out spin–orbit coupling."], "values": {"mean_charges_e": {"Hf": -0.48, "Zr": 0.28, "Al": -1.23}, "charges_of_unlike_sites_e": {"Zr1": 0.18, "Zr2": 0.33}, "mean_basin_volumes_Å3": {"Hf": 25.8, "Zr": 21.0, "Al": 24.7}}, "structure": {"cell": {"a": 6.435, "c": 4.271}, "sites": [["Hf", "1a", 0, 0, 0], ["Zr", "2f", 0, 0.5, 0], ["Zr", "4k", 0.2559, 0.2559, 0.5], ["Al", "1c", 0.5, 0.5, 0]], "relaxed_in": "r²SCAN", "starting_structure": "a calculated one from the Alexandria database"}, "ground_state": {"method": "r²SCAN", "program": "our DFT code", "energy_above_hull_meV_per_atom": 65, "magnetic_order": "none"}, "run_times": {"this_property": ["Our DFT code, r²SCAN single point with Bader charges (8 atoms, 504 k-points): 27 s on 4 vCPUs (AMD EPYC)."]}}